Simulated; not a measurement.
{"formula": "PbUO4", "space_group": "Pbcm", "property": "point defect", "of": {"defect": "interstitial H"}, "method": {"name": "HSE06 supercell at one k-point, with the atoms held where r²SCAN left them after a search in PBEsol, and corrected for its size", "program": "VASP 6.6.1, with our DFT code for the band gap and the permittivities, and pydefect 0.10.1 for the correction"}, "notes": ["Charges from +1 to −1 were calculated, in a supercell of 48 atoms whose images lie 9.7 Å apart. There, at one mean-value k-point, away from Γ, VASP relaxed twelve defect structures with PBEsol, and then, with r²SCAN, the best at each charge that the defect held. A relaxation stops, often at its first step in the second functional, once it is predicted to gain under 4 meV more in the first or 8 meV in the second, and that gain is counted. One that runs out of steps may have up to 50 meV left. The size correction (after Kumagai and Oba) uses a static permittivity of 24 to 52 by axis.", "Only its likeliest places were calculated, so a lower one may have been missed. Only the nearest neighbours are listed, so longer bonds may be left out.", "In such a compound of Pb, HSE06's gap may be too wide as well as too narrow, and the levels' depths err with it.", "The remaining notes are on the crystal's structure and ground state.", "Where empty 5f levels set the gap, that in r²SCAN can be far narrower than a hybrid functional's, and we haven't tested it against measurement.", "With spin–orbit coupling a gap in r²SCAN is usually too narrow, so it needn't be nearer the real one than the gap without."], "caution": "Some of these results are doubtful; see the notes after them.", "structure": {"cell": {"a": 5.586, "b": 7.98, "c": 8.248}, "sites": [["Pb", "4d", 0.4947, 0.2049, 0.25], ["U", "4a", 0, 0, 0], ["O", "4c", 0.8425, 0.25, 0], ["O", "4d", 0.1357, 0.0395, 0.25], ["O", "8e", 0.2963, 0.0863, 0.5782]], "relaxed_in": "r²SCAN", "starting_structure": "a calculated one from the Materials Project"}, "values": {"host_band_gap_eV": 3.14, "stable_charges": [1, 0], "transition_levels": [{"charges": "+1/0", "above_valence_band_eV": 1.71, "below_conduction_band_eV": 1.43}]}, "ground_state": {"method": "r²SCAN", "program": "our DFT code", "energy_above_hull_meV_per_atom": 0, "magnetic_order": "none"}, "notes_on_the_results": {"notes": ["VASP then ran HSE06 on two of the defect's structures and on the perfect cell, with the atoms held. Those are the states that were stable in r²SCAN or might become so, and the hybrid hasn't tested any other charge. The valence-band top is the perfect cell's highest level, moved by r²SCAN's step from its k-point to the true top, and the gap of 3.1 eV is HSE06's by our DFT code. These values leave out spin–orbit coupling, which narrows the ground state's gap by 0.31 eV.", "As the Fermi level rises through the gap, the defect's charge goes from +1 to 0. (+1/0) lies 1.71 eV above the valence-band top and 1.43 eV below the conduction-band bottom. No negative state was found to be stable in the gap.", "Counting from the valence-band top, the study from r²SCAN's energies, in the same gap, has (+1/0) at 1.75 eV.", "At a charge of +1, it has 1 O at 1.03 Å. At a charge of 0, with one unpaired electron and 89% of the atoms' spin on one U, it has 1 O at 1.01 Å.", "Much of the conduction-band bottom lies on U, whose 5f levels r²SCAN misplaces, so the defect's levels are less sure than usual."], "on_the_method": {"known_error": "This sort of defect wasn't checked systematically, but donors' levels deeper than 0.1 eV were 0.3 eV from measured ones on average, and anion vacancies' 0.5 eV."}}, "run_times": {"this_property": ["Our DFT code, r²SCAN single point (24 atoms, 24 k-points): 27 s on 4 vCPUs (AMD EPYC).", "Our DFT code, HSE06 single point (24 atoms, 36 k-points): 97 s on 16 vCPUs (AMD EPYC).", "Our DFT code, r²SCAN single point with band energies (24 atoms, 54 k-points, bands at 4 k-points): 12 s on 4 vCPUs (AMD EPYC).", "Our DFT code, r²SCAN DFPT Γ-point phonons, permittivity and Born charges with their ground state (24 atoms, 48 k-points, 192-point k-mesh for the field's response in a reduced basis): 17 min on 16 vCPUs (AMD EPYC).", "pydefect, finite-size charge corrections, 13 runs: 2 to 3 s each on 4 vCPUs, summing to 32 s.", "Its runs, timed or not, include those on the perfect crystal, and the semilocal search for the defect's structures."]}}